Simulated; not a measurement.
{"material": "amorphous Ga₆₅In₂₇Zn₈ oxide", "nominal_atomic_percent": {"Ga": 26.42, "In": 10.98, "O": 59.35, "Zn": 3.25}, "how_its_cells_were_made": "The learned potential PET-MAD-S 1.6 cooled 6 melts of about 101 atoms (starting temperature 2900 to 3600 K) at 65 to 79 K/ps, with its pressure corrected to DFT's, to 45% of their starting temperature, and then to 300 K in a few ps. VASP, in r²SCAN+rVV10 without spin, then relaxed each glass's atoms and volume at 0 K. Springs kept the hot anions from pairing. So fast a quench leaves more disorder than a real glass has, and the composition may really crystallise or unmix.", "cell": "Number 2 of 6. One cell's values scatter about the glass's.", "atoms_in_the_cell": {"Ga": 27, "In": 11, "O": 60, "Zn": 3}, "structure": {"method": "A learned potential's quench, last relaxed in r²SCAN+rVV10 by our DFT code.", "cubic_cell_side_angstrom": 10.739, "positions_angstrom": {"Ga": [[7.46, 1.79, 4.19], [6.03, 1.12, 1.66], [4.83, 6.97, 10.31], [2.04, 10.37, 5.7], [10.16, 10.0, 1.28], [5.15, 7.11, 5.07], [5.44, 4.15, 3.11], [1.69, 1.5, 0.37], [6.23, 1.85, 6.64], [8.73, 1.75, 8.96], [6.48, 4.21, 9.2], [7.09, 9.68, 5.97], [10.34, 4.57, 5.18], [9.39, 4.84, 9.56], [8.47, 7.01, 5.2], [7.4, 5.72, 1.18], [7.3, 9.78, 10.48], [10.06, 8.03, 10.04], [1.72, 10.26, 9.07], [1.2, 3.9, 2.06], [3.61, 6.76, 2.39], [3.86, 2.25, 8.64], [1.92, 6.95, 5.0], [3.27, 1.54, 3.02], [0.97, 2.93, 7.97], [6.75, 4.76, 5.88], [9.72, 1.54, 6.36]], "In": [[0.39, 7.31, 7.37], [1.61, 5.56, 9.96], [3.76, 5.54, 7.66], [4.21, 9.71, 0.77], [0.21, 1.62, 3.6], [4.58, 9.47, 7.86], [7.25, 7.26, 8.14], [8.76, 3.14, 1.43], [6.9, 8.61, 2.48], [10.36, 6.52, 2.31], [10.07, 9.4, 4.74]], "O": [[0.5, 0.59, 5.44], [0.27, 3.94, 9.35], [7.02, 4.17, 2.13], [6.72, 6.74, 6.11], [2.96, 0.58, 1.48], [8.3, 9.82, 1.35], [6.47, 0.53, 5.18], [6.78, 9.44, 7.77], [5.5, 10.28, 2.55], [6.47, 3.01, 5.16], [3.56, 7.64, 0.79], [1.23, 8.64, 5.6], [4.94, 2.32, 2.69], [10.6, 10.41, 3.0], [3.54, 6.6, 5.83], [2.12, 6.7, 8.28], [5.1, 7.34, 8.48], [7.94, 2.08, 7.31], [5.0, 7.7, 3.3], [8.56, 5.13, 5.36], [10.4, 6.43, 9.28], [9.19, 2.08, 4.6], [8.52, 0.09, 9.55], [9.12, 7.75, 6.87], [0.04, 3.2, 6.33], [3.71, 5.43, 9.86], [5.88, 0.36, 0.04], [3.18, 0.3, 4.41], [5.14, 8.96, 5.79], [2.02, 6.96, 3.23], [8.16, 3.13, 10.04], [0.6, 0.04, 0.03], [0.76, 5.83, 5.89], [8.04, 6.9, 2.35], [5.53, 5.25, 4.53], [10.42, 1.48, 8.15], [10.62, 8.2, 1.0], [5.12, 3.02, 9.81], [4.87, 1.14, 7.57], [5.66, 4.36, 7.44], [8.29, 8.26, 9.66], [1.97, 2.76, 3.43], [7.75, 8.73, 4.5], [10.0, 7.39, 4.17], [4.18, 5.01, 2.07], [7.66, 1.59, 2.38], [6.01, 8.44, 0.36], [0.23, 9.08, 8.7], [7.94, 5.24, 8.48], [8.94, 10.44, 6.24], [1.11, 5.53, 1.2], [6.24, 5.65, 10.51], [3.4, 9.61, 9.63], [10.54, 4.51, 3.32], [2.25, 1.43, 9.27], [9.13, 5.14, 0.67], [2.63, 10.23, 7.36], [2.33, 3.19, 0.69], [10.69, 2.39, 1.58], [2.76, 3.53, 7.79]], "Zn": [[4.82, 10.09, 4.32], [9.1, 9.72, 8.05], [4.09, 3.99, 0.41]]}}, "density": {"method": "The volume that VASP's r²SCAN+rVV10 gave after the learned potential's quench.", "known_error": "It was 4% from the measured density (root mean square) in 45 oxide glasses and dense films.", "g_per_cm3": 5.77}, "thermal_conductivity": {"method": "Calculated by the harmonic theory of Allen and Feldman, in r²SCAN+rVV10 without spin, by our plane-wave PAW DFT code. That relaxed the cell's atoms again at its volume, to 0.003 eV/Å, and found its force constants by perturbation theory, at 500 eV and Γ. They were interpolated to 4×4×4 wavevectors, with the long-ranged forces of the Born charges. A mode's diffusivity sums its couplings to the others by the heat flux, and we gave that sum's delta function a Gaussian's standard deviation of 1 meV, which is four spacings of the lower half of the modes. The modes have Bose–Einstein statistics, and the structure is frozen at every temperature. Anharmonicity, the long free paths of sound waves, any electrons' heat and a film's interfaces are left out.", "known_error": "It usually reads low, and it failed its check on films. For about 55 bulk oxide glasses at room temperature, it gave a median 0.8 of the measured value, and 0.65 to 1.1 for eight in ten. About a quarter of those were measured as diffusivities, which we multiplied by our own heat capacities. For 19 oxide and nitride films the median was 0.8 too, but that range was 0.5 to 1.6, and it predicted the changes between one laboratory's films no better than assuming none. In–Zn and In–Ga–Zn oxides read 0.45 to 0.75, and no oxide of Hf or Zr could be checked. Other temperatures are nearly unchecked, and the cold values can be much lower still, as Si₃N₄'s was at 100 K.", "at_300_k_w_per_m_k": 0.83, "along_x_y_and_z_at_300_k_w_per_m_k": [0.834, 0.815, 0.842], "by_temperature_w_per_m_k": {"100 K": 0.453, "150 K": 0.605, "200 K": 0.709, "250 K": 0.78, "300 K": 0.83, "400 K": 0.892, "500 K": 0.925, "600 K": 0.945}}, "dielectric_response": {"method": "Perturbation theory in r²SCAN+rVV10 by our DFT code, on a shifted 2×2×2 mesh, with the ions' part from the harmonic modes at Γ. One soft mode can dominate that part in a cell.", "known_error": "These weren't themselves checked against measurements. In 356 oxide cells both constants were a median 2% above those of a method in VASP, whose static constant erred by about 25% against measured oxides. That one was 1.6 to 1.8 times too high for five of nine films with much La or Zr, and only 0.4 to 0.6 of the four highest measured constants, those of Nb₂O₅, SrTa₂O₆, LaLuO₃ and a bismuth borate.", "electronic_dielectric_constant": 3.85, "static_dielectric_constant": 12.5, "mean_born_charges_e": {"Ga": 2.94, "In": 3.28, "O": -2.03, "Zn": 2.14}}, "run_times": ["r²SCAN+rVV10 relaxation, perturbation theory with a field and Allen–Feldman sums in our DFT code (101 atoms): 617 s on 16 vCPUs (AMD EPYC)."]}